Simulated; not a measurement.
{"step": "SiH3Cl* → SiH3* + Cl*", "covered_by": "CO*, 4 in the cell, or 3.4 a nm²", "face": "CoSi(100)", "about": "Part of a network of reactions for the thermal atomic layer deposition of CoSi on itself. The slab was cut from the crystal at rev-vdW-DF2's lattice (a = 4.419 Å), and is 7.5 Å thick, with its lowest 50% of atoms held and Co and Si outermost. In rev-vdW-DF2 it had the lowest surface energy, by only 1 to 3%, of 29 endings of 6 low-index faces that aren't polar, each in its smallest cell, at chemical potentials midway between those of the film's equilibria with its two neighbouring solids. In rev-vdW-DF2's tests of this slab with Cl, CO and an adatom, a finer k-mesh than the energies' moved an energy of adsorption by up to 0.008 eV (0.5%), a wider cell (where the site was the same) by 0.005 eV (0.3%), and more held layers by 0.01 eV (0.7%), where the percentages are of those energies' mean size. The clean slab has no moment in rev-vdW-DF2, but r²SCAN+rVV10 has a magnetic state that is 20 meV an atom lower, which isn't used.", "method": "Plane-wave PAW DFT in our DFT code. rev-vdW-DF2 made the structures and vibrations, from starts that learned potentials proposed, and r²SCAN+rVV10, optB88-vdW and RPBE are single points on those structures. optB88-vdW is close kin to rev-vdW-DF2, so their agreement shows little. RPBE has no dispersion, so it binds large fragments too weakly, to the slab and to each other. A star marks what is adsorbed. Energies are electronic, with no zero-point energy unless they say so. PET-MAD ran with D3 dispersion. The slab is Co48Si48, with its lowest 48 atoms held, in a cell of 1.17 nm² by 22.5 Å, with a dipole correction. Its k-mesh is 2×2 shifted for structures and 3×3 for energies, which are extrapolated from a Gaussian smearing of 0.2 eV. Each energy had a search for lower electronic states. rev-vdW-DF2's also tested for a magnet, and the other methods have spin only where it found one. In a bond or a structure the slab's atoms are marked (s) and the layer's (l), and z is from the slab's highest atom under the layer alone. Atoms count as bonded within 1.22 times the sum of their covalent radii plus 0.1 Å, and hollows of different stacking aren't told apart. Wavenumbers are with the slab held still, so by the reduced mass the stretch of a bond to one of its atoms is too low, by up to about half where that atom is much the lighter. The layer is held still too, so the stretch of a heavy atom's bond to one of its light atoms can be several times too low. The layer's copies are spectators, and whatever the equation names is added to them. Every structure has that same count, which stay whole on the slab but are arranged anew, and its energy is taken against the layer alone, as its own search arranged it, which needn't be the lowest way. What is added can squeeze the spectators into the rest of a small cell, which can cost more than on a wide face at this coverage. Only a metal atom that is added, bare or in a complex, may bond to spectators, and not if one of its ligands is their like. Any other bond to one counts as another species, and so as another step. Whether such a layer would form, or last at a process's temperature, isn't tested here. Each reactant and product is at its lowest found, in a cell of its own with the whole layer. But SiH3Cl* was sought by landing the free molecule, so a lower form may lie behind a barrier. A path may pass through such a form, and the values still count from the given one.", "the_layer_alone_in_rev-vdW-DF2": {"copies_by_their_bonds": {"C to 1 Co": 4}}, "search": "The learned potential PET-MAD began 18 scans and 40 guesses with the bonds half made, tried tops in 64 further arrangements of the spectators, and refined the lowest. DFT tried 3 of its lowest paths, and a lower one may exist. Moves between sites, of the spectators too, are taken to be faster than the step.", "known_errors": ["Against 15 barriers of small molecules on Ru, Rh, Ir and NiAl, derived from measurements (three are those of functionals that match molecular beams, one of them RPBE), the mean absolute error was 0.41 eV (46% of the mean size) in rev-vdW-DF2, 0.50 (55%) in r²SCAN+rVV10, 0.35 (39%) in optB88-vdW and 0.16 (18%) in RPBE. On average rev-vdW-DF2 put the 7 from the gas 0.56 eV (77%) too low, the 5 splittings on the surface 0.29 eV (31%) too low and the 3 recombinations 0.28 eV (22%) too high. In rev-vdW-DF2, 29 differences between them of over 0.2 eV (0.87 on average) were 58% off, and 86% had the right sign. So rev-vdW-DF2 missed our pass mark (0.2 eV and 25%, with differences under 50% off and 85% right in sign). RPBE met it. Trends between faces are barely tested. No measured case had a halogen, a precursor or a large ligand, or was on Mo or a silicide.", "That check is of clean faces. Among spectators only two values were checked, water's binding among O on Ru and CO's barrier to burning among O on Rh (with 0.44 of a layer, against the measured 0.5), and the mean absolute error was 0.18 eV (20% of the mean size) in rev-vdW-DF2, 0.33 (37%) in r²SCAN+rVV10, 0.18 (21%) in optB88-vdW and 0.27 (30%) in RPBE. These are too few for a pass.", "A lower arrangement may exist. A fragment that is no step's reactant has seldom had such a start.", "Of 161 random states and tops on covered faces, a search twice as long from another seed found one lower by over 0.1 eV for 29 (18%), by 1.12 eV at most, and only a higher one for 25. It found one for 1 of the 2 that had none.", "In 14 random cases with no spin in the narrower cells, VASP's r²SCAN+rVV10 gave the saddles' heights over their two ends within 0.008 eV of this program's on average (1.0% of their mean size), and 0.04 eV at worst."], "outcome": "The top is a saddle that was converged on DFT's forces, with a negative curvature along its mode. DFT relaxations from its two sides gave the structures before and after it. Those could stop at 0.05 eV/Å, so either may be a shelf and no true minimum.", "top_above_the_reactants_eV": {"covered": {"rev-vdW-DF2": 0.49, "r²SCAN+rVV10": 0.46, "optB88-vdW": 0.54, "RPBE": 0.57, "range": "0.11 eV, 21% of their mean size (0.08 eV without RPBE)"}}, "top_above_the_free_molecule_eV": {"covered": {"rev-vdW-DF2": -1.19, "r²SCAN+rVV10": -1.43, "optB88-vdW": -1.08, "RPBE": -0.22, "range": "1.21 eV, 123% of their mean size (0.35 eV without RPBE)", "signs": "agree"}, "clean": {"rev-vdW-DF2": -1.17, "r²SCAN+rVV10": -1.34, "optB88-vdW": -1.11, "RPBE": -0.36}}, "top_above_the_products_eV": {"covered": {"rev-vdW-DF2": 0.62, "r²SCAN+rVV10": 0.69, "optB88-vdW": 0.58, "RPBE": 0.63, "range": "0.11 eV, 17% of their mean size (0.11 eV without RPBE)"}, "clean": {"rev-vdW-DF2": 0.45, "r²SCAN+rVV10": 0.59, "optB88-vdW": 0.34, "RPBE": 0.42}}, "reaction_energy_eV": {"covered": {"rev-vdW-DF2": -0.14, "r²SCAN+rVV10": -0.22, "optB88-vdW": -0.03, "RPBE": -0.06, "range": "0.19 eV, 169% of their mean size (0.19 eV without RPBE)", "signs": "too near zero to tell"}}, "rise_of_the_top_from_the_clean_face_eV": {"rev-vdW-DF2": -0.02, "r²SCAN+rVV10": -0.08, "optB88-vdW": 0.03, "RPBE": 0.13, "range": "0.21 eV, of values near zero (0.11 eV without RPBE)", "signs": "differ, but only by RPBE's"}, "entrance": "PET-MAD pressed the molecule through the layer onto the slab and lifted it off in several ways, and DFT relaxed only the highest point of the lowest one or two, with the height of its centre held and springs that keep its bonds from stretching far, which can raise it. A point whose layer then moved by over 0.8 Å is passed over, so the easiest way in may be lower. It lay 3.8 Å from the slab, and at -0.27 eV against the free molecule in rev-vdW-DF2. So no clear barrier over the gas was seen, but the potential may hide one further in. The layer moved by up to 0.3 Å in that relaxation, so a point further in may lie higher.", "rates": {"about": "By transition-state theory, at kT/h over the highest in free energy of the top and the two sides, with no tunnelling, diffusion or count of equivalent paths. Where two fragments meet, a constant is per site, and is to be multiplied by both coverages. The adsorbate's atoms vibrate harmonically on a rigid slab, with imaginary modes and those under 50 cm⁻¹ raised to that, which understates the entropy of what is loosely bound. They leave out the layer's own vibrations and the entropy of its arrangements.", "°C": [200, 300, 400], "forward": {"rev-vdW-DF2_zero_point_change_to_the_top_eV": -0.02, "rev-vdW-DF2_prefactor_over_the_top_at_300_°C_per_s": "3.7e+12", "log10_rate_constant_per_s": {"rev-vdW-DF2": [7.5, 8.4, 9.1], "r²SCAN+rVV10": [7.8, 8.7, 9.3], "optB88-vdW": [7.0, 8.0, 8.7], "RPBE": [6.7, 7.7, 8.5], "range": [1.1, 1.0, 0.8], "range_without_RPBE": [0.8, 0.7, 0.6]}}, "backward": {"rev-vdW-DF2_zero_point_change_to_the_top_eV": -0.01, "rev-vdW-DF2_prefactor_over_the_top_at_300_°C_per_s": "5.7e+12", "log10_rate_constant_per_s": {"rev-vdW-DF2": [6.2, 7.3, 8.1], "r²SCAN+rVV10": [5.5, 6.8, 7.7], "optB88-vdW": [6.6, 7.7, 8.5], "RPBE": [6.1, 7.3, 8.1], "range": [1.1, 0.9, 0.8], "range_without_RPBE": [1.1, 0.9, 0.8]}}, "from_the_gas": {"about": "Of an ideal gas that is trapped at every collision, and then either leaves or takes this step, on 15 sites a nm². It assumes a free way to where the path begins, which may be a ready hole in the layer, so the real chance may be orders of magnitude lower.", "collisions_per_site_and_s_at_10_Pa": [9900.0, 9000.0, 8300.0], "log10_chance_per_collision_if_the_way_in_is_free": {"rev-vdW-DF2": [0.0, 0.0, 0.0], "r²SCAN+rVV10": [0.0, 0.0, 0.0], "optB88-vdW": [0.0, 0.0, 0.0], "RPBE": [-2.0, -2.3, -2.5], "range": [2.0, 2.3, 2.5], "range_without_RPBE": [0.0, 0.0, 0.0]}}}, "in_rev-vdW-DF2": {"apart": {"SiH3Cl*": "Si to 1 Co; H to 1 Co; Cl to 1 Co", "Cl*": "Cl to 1 Co and 1 Si", "SiH3*": "Si to 2 Co and 2 Si; H to 1 Co"}, "along_the_path": {"before": {"eV_against_the_top_on_the_structures_mesh": -0.18, "parting_Si1–Cl5_Å": 2.34, "bonded": "Si to 1 Co and 1 Si; H to 1 Co; Cl to 1 Co"}, "top": {"eV_against_the_top_on_the_structures_mesh": 0.0, "parting_Si1–Cl5_Å": 2.63, "bonded": "Si to 2 Co and 1 Si; H to 1 Co; Cl to 1 Co"}, "after": {"eV_against_the_top_on_the_structures_mesh": -0.63, "parting_Si1–Cl5_Å": 4.56, "bonded": "Si to 2 Co and 2 Si; H to 1 Co; Cl to 1 Co and 1 Si"}}, "at_the_top": {"bonds_to_the_slab_Å": {"Si1–Co(s)": [2.31, 2.69], "Si1–Si(s)": [2.6], "H2–Co(s)": [1.55], "Cl5–Co(s)": [2.27]}, "own_bonds_Å": {"Si1–H2": 1.77, "Si1–H3": 1.49, "Si1–H4": 1.49, "Si1–Cl5": 2.63}, "bader_charge_e": -0.3, "bader_charges_e": {"Si1": 1.88, "H2": -0.39, "H3": -0.62, "H4": -0.61, "Cl5": -0.55}, "work_function_eV": {"the_layer_alone": 5.53, "with_it": 5.61}, "wavenumbers_cm-1": "78i 78 134 141 235 266 404 466 646 752 886 957 1726 2122 2133", "to_the_nearest_spectators_Å": ["H3–C(l) 2.95", "Cl5–C(l) 3.78", "H2–C(l) 4.16"], "structure_Å": "Si1 0.00 0.00 1.66; H2 -1.51 0.91 1.48; H3 0.80 1.07 2.32; H4 -0.58 -0.91 2.69; Cl5 1.91 -1.78 2.05; Co(s) 0.96 -0.06 -0.86; Si(s) -0.61 -1.71 -0.19; Co(s) -1.49 0.52 -0.03; Co(s) 1.57 -2.60 -0.03; C(l) 1.76 3.80 1.74; C(l) 4.82 0.61 1.75; C(l) -4.52 3.77 1.75"}}, "doubts": ["Some of these results are doubtful; see the notes after them."], "notes_on_the_results": {"doubts": ["On PET-MAD 6 of 56 starts of SiH3Cl* broke up, so it may split where it reaches the slab, as most of those starts put it in a ready hole in the layer. Its state is only the lowest that stayed whole."]}, "run_times": ["a search for a fragment's layers with the learned potential PET-MAD (132 atoms): 5,881 s on 16 vCPUs (AMD EPYC).", "anneals by molecular dynamics, and relaxations with a learned potential, and not DFT (104 atoms): 109 s on one shared H100.", "relaxations with a learned potential, and not DFT (104 atoms): 1 s on one shared H100.", "rev-vdW-DF2 relaxation of a slab in our DFT code, 4 runs (104 atoms): 105 to 282 s each on 16 vCPUs (AMD EPYC).", "rev-vdW-DF2 single point on a slab in our DFT code, with a search for lower electronic states, 4 runs (104 to 109 atoms): 27 to 1,354 s each on 16 vCPUs (AMD EPYC, Intel Xeon).", "a search for a fragment's poses with the learned potential PET-MAD (101 atoms): 485 s on 16 vCPUs (AMD EPYC).", "a search for a step's saddles with the learned potential PET-MAD, 2 runs (101 to 109 atoms): 586 to 1,534 s each on 16 vCPUs (AMD EPYC).", "a search for a fragment's poses among spectators with the learned potential PET-MAD (109 atoms): 1,066 s on 16 vCPUs (AMD EPYC).", "rev-vdW-DF2 search for a saddle and its ends in our DFT code, with the learned potential PET-MAD choosing the steps (109 atoms): 727 s on 16 vCPUs (AMD EPYC).", "r²SCAN+rVV10 single point on a slab in our DFT code, with a search for lower electronic states, 2 runs (104 to 109 atoms): 138 to 168 s each on 16 vCPUs (AMD EPYC).", "optB88-vdW single point on a slab in our DFT code, with a search for lower electronic states, 2 runs (104 to 109 atoms): 48 to 94 s each on 16 vCPUs (AMD EPYC, Intel Xeon).", "RPBE single point on a slab in our DFT code, with a search for lower electronic states, 2 runs (104 to 109 atoms): 44 to 46 s each on 16 vCPUs (AMD EPYC).", "rev-vdW-DF2 force constants of an adsorbate by finite differences in our DFT code (109 atoms): 444 s on 16 vCPUs (AMD EPYC)."]}